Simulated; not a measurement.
{"formula": "Ag2Al2Se3S", "space_group": "C2", "property": "effective masses", "method": {"name": "r²SCAN without spin–orbit coupling or phonons, as the bare bands' conductivity masses, averaged over each edge's carriers at 300 K", "program": "The DFT code and BoltzTraP2 26.3.1", "known_error": "In our tests against HSE06 with spin–orbit coupling, r²SCAN's mean masses were 8% off for the electrons of 12 semiconductors and 13% off for the holes of nine, which were mostly too light."}, "notes": ["A carrier's mass is the harmonic mean over directions.", "The distance to the next band is the least at one k-point, among the states within 0.1 eV of the edge.", "The remaining notes are on the crystal's structure and ground state.", "r²SCAN puts Cu's and Ag's filled d levels too high, so such a compound's gap is typically 0.6 to 1.1 eV too narrow, and can close."], "structure": {"cell": {"a": 12.224, "b": 5.982, "c": 5.884, "beta": 118.28}, "sites": [["Ag", "4c", 0.1159, 0, 0.842], ["Al", "4c", 0.1233, 0.4893, 0.3776], ["Se", "2a", 0, 0.707, 0], ["Se", "4c", 0.2539, 0.7352, 0.7203], ["S", "2b", 0, 0.2961, 0.5]], "relaxed_in": "r²SCAN", "starting_structure": "a calculated one from the Open Quantum Materials Database"}, "values": {"electron_mass_mₑ": 0.19, "electron_masses_by_direction_mₑ": {"at 6° from the normal to the bc plane": 0.19, "along b": 0.2, "at 6° from c": 0.2}, "electron_density_of_states_mass_mₑ": 0.19, "effective_density_of_conduction_states_at_300_K_per_cm3": 2.1e+18, "conduction_bottom_at": "Γ", "distance_to_the_next_conduction_band_eV": 0.93, "hole_mass_mₑ": 1.4, "hole_masses_by_direction_mₑ": {"at 20° from the normal to the ab plane": 1.0, "along b": 1.4, "at 20° from a": 2.2}, "hole_density_of_states_mass_mₑ": 2.6, "effective_density_of_valence_states_at_300_K_per_cm3": 1e+20, "valence_top_at": "Γ", "distance_to_the_next_valence_band_eV": 0.2}, "ground_state": {"method": "r²SCAN", "program": "dft", "energy_above_hull_meV_per_atom": 3, "magnetic_order": "none"}, "run_times": {"this_property": ["r²SCAN single point with band energies (8 atoms, 60 k-points, bands at 85 k-points): 46 s on 4 vCPUs (Intel Xeon).", "r²SCAN single point with band energies, 4 runs (8 atoms, 60 k-points): from 9 s (bands at 260 k-points) to 35 s (bands at 320 k-points) on 16 vCPUs (AMD EPYC), summing to 85 s.", "BoltzTraP2, band interpolation and Boltzmann transport (8 atoms, 4 bands, 607 irreducible k-points): 7 s on 4 vCPUs (AMD EPYC).", "Together these used 26 vCPU-minutes."]}}